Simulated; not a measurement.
{"formula": "GeSi", "space_group": "C2/m", "property": "effective masses", "method": {"name": "r²SCAN without spin–orbit coupling or phonons, as the bare bands' conductivity masses, averaged over each edge's carriers at 300 K", "program": "The DFT code and BoltzTraP2 26.3.1", "known_error": "In our tests against HSE06 with spin–orbit coupling, r²SCAN's mean masses were 8% off for the electrons of 12 semiconductors and 13% off for the holes of nine, which were mostly too light."}, "notes": ["A carrier's mass is the harmonic mean over directions.", "The distance to the next band is the least at one k-point, among the states within 0.1 eV of the edge.", "Coordinates of k are in the reciprocal axes of the conventional cell.", "The remaining notes are on the crystal's structure and ground state.", "The gap in r²SCAN is typically 20 to 30% too narrow, by our tests."], "caution": "The crystal's structure or ground state is in some doubt; see the notes after the results.", "structure": {"cell": {"a": 17.683, "b": 3.921, "c": 7.574, "beta": 90.63}, "sites": [["Ge", "4i", 0.0582, 0, 0.4116], ["Ge", "4i", 0.2753, 0, 0.7477], ["Ge", "4i", 0.3703, 0, 0.9853], ["Si", "4i", 0.0568, 0, 0.0824], ["Si", "4i", 0.3022, 0, 0.2536], ["Si", "4i", 0.368, 0, 0.521]], "relaxed_in": "r²SCAN", "starting_structure": "a calculated one from the Open Quantum Materials Database"}, "values": {"electron_mass_mₑ": 0.27, "electron_masses_by_direction_mₑ": {"along b": 0.2, "along [101]": 0.25, "at 22° from c": 0.47}, "electron_density_of_states_mass_mₑ": 0.54, "effective_density_of_conduction_states_at_300_K_per_cm3": 9.8e+18, "conduction_bottom_at": "zone-boundary point k = (1, 0, −0.5)", "distance_to_the_next_conduction_band_eV": 0.11, "hole_mass_mₑ": 0.25, "hole_masses_by_direction_mₑ": {"along b": 0.15, "at 2° from [101]": 0.32, "at 21° from c": 0.4}, "hole_density_of_states_mass_mₑ": 0.43, "effective_density_of_valence_states_at_300_K_per_cm3": 7e+18, "valence_top_at": "Γ", "distance_to_the_next_valence_band_eV": 0.0}, "ground_state": {"method": "r²SCAN", "program": "dft", "energy_above_hull_meV_per_atom": 54, "magnetic_order": "none"}, "notes_on_the_results": {"notes": ["The remaining notes are on the crystal's structure and ground state.", "Another structure of this formula, one from the Materials Project in space group P2_1, lies 46 meV per atom below the crystal."]}, "run_times": {"this_property": ["r²SCAN single point with band energies, 5 runs (12 atoms, 36 k-points): from 8 s (bands at 69 k-points) to 15 s (bands at 320 k-points) on 16 vCPUs (AMD EPYC), summing to 50 s.", "BoltzTraP2, band interpolation and Boltzmann transport (12 atoms, 5 bands, 577 irreducible k-points): 5 s on 4 vCPUs (AMD EPYC).", "Together these used 14 vCPU-minutes."]}}